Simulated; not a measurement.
{"formula": "Ga2SiS", "space_group": "I-42d", "property": "point defect", "of": {"defect": "Mg on Ga's site"}, "method": {"name": "DD-RSH-CAM supercell at one k-point, with the atoms held where r²SCAN left them after a search in PBEsol, and corrected for its size", "program": "VASP 6.6.1, with our DFT code for the band gap and the permittivities, and pydefect 0.10.1 for the correction", "known_error": "Four deep acceptors' levels were 0.4 to 1.2 eV deeper than measured."}, "notes": ["Charges from +1 to −1 were calculated, in a supercell of 48 atoms whose images lie 10.4 Å apart. There, at one mean-value k-point, away from Γ, VASP relaxed ten defect structures with PBEsol, and then, with r²SCAN, the best at each charge that the defect held. A relaxation stops, often at its first step in the second functional, once it is predicted to gain under 4 meV more in the first or 8 meV in the second, and that gain is counted. One that runs out of steps may have up to 50 meV left. The size correction (after Kumagai and Oba) uses a static permittivity of 13.5 to 14.8 by axis.", "This Mg has no valence electron left to give once the defect's charge is −1, so at +1 the further holes are on the host's atoms. Only the nearest neighbours are listed, so longer bonds may be left out.", "The remaining notes are on the crystal's structure and ground state.", "The gap in r²SCAN is typically 20 to 30% too narrow, by our tests."], "structure": {"cell": {"a": 5.536, "c": 11.236}, "sites": [["Ga", "8d", 0.2392, 0.25, 0.125], ["Si", "4a", 0, 0, 0], ["S", "4b", 0, 0, 0.5]], "relaxed_in": "r²SCAN", "starting_structure": "a calculated one from the Alexandria database"}, "values": {"host_band_gap_eV": 2.12, "stable_charges": [1, 0, -1], "transition_levels": [{"charges": "+1/0", "above_valence_band_eV": 0.36, "below_conduction_band_eV": 1.77}, {"charges": "0/-1", "above_valence_band_eV": 0.81, "below_conduction_band_eV": 1.32}]}, "ground_state": {"method": "r²SCAN", "program": "our DFT code", "energy_above_hull_meV_per_atom": 51, "magnetic_order": "none"}, "notes_on_the_results": {"notes": ["VASP then ran DD-RSH-CAM on three of the defect's structures and on the perfect cell, with the atoms held. Those are the states that were stable in r²SCAN or might become so, and the hybrid hasn't tested any other charge. The valence-band top is the perfect cell's highest level, moved by r²SCAN's step from its k-point to the true top, and the gap of 2.1 eV is DD-RSH-CAM's by our DFT code. DD-RSH-CAM's share of exact exchange falls from 100% at short range to 10% at long range, which is the inverse of the crystal's electronic permittivity, and is half way between at 0.4 Å.", "As the Fermi level rises through the gap, the defect's charge goes from +1 to 0, then −1. (+1/0) lies 0.36 eV above the valence-band top and 1.77 eV below the conduction-band bottom. (0/−1) lies 0.81 eV above the valence-band top and 1.32 eV below the conduction-band bottom.", "Counting from the valence-band top, the study from r²SCAN's energies, in HSE06's gap of 2.1 eV, has (+1/0) at 0.18 eV; (0/−1) at 0.76 eV. That puts (+1/0) 1.94 eV and (0/−1) 1.35 eV below HSE06's conduction-band bottom.", "At a charge of −1, it has 2 S at 2.46 Å and 2 Si at 2.54 Å, where Ga had 2 Si at 2.38 Å and 2 S at 2.44 Å, and lies 0.3 Å off the site. At a charge of 0, with one unpaired electron and 51% of the atoms' spin on two Si, it has 2 S at 2.44 Å and 2 Si at 2.59 to 2.65 Å, where Ga had 2 Si at 2.38 Å and 2 S at 2.44 Å, and lies 0.4 Å off the site. At a charge of +1, it has 2 S at 2.37 Å and 2 Si at 2.67 to 2.81 Å, where Ga had 2 Si at 2.38 Å and 2 S at 2.44 Å, and lies 1.0 Å off the site."]}, "run_times": {"this_property": ["Our DFT code, r²SCAN DFPT permittivity and Born charges with their ground state (8 atoms, 5×5×5 k-mesh, 9×9×9 k-mesh for the density and further k-points of its own for the field's response): 36 s on 16 vCPUs (AMD EPYC).", "Our DFT code, RPA@r²SCAN dielectric matrix at one q-point with its ground state (8 atoms, 4 k-points, 718 empty bands, 150 eV screening cutoff): 14 s on 16 vCPUs (AMD EPYC).", "Our DFT code, DD-RSH-CAM single point (8 atoms, 75 k-points): 25 s on 16 vCPUs (AMD EPYC).", "Our DFT code, DD-RSH-CAM's screened stand-in single point with band energies (8 atoms, 75 k-points, bands at 2 k-points): 42 s on 16 vCPUs (AMD EPYC).", "Our DFT code, r²SCAN single point (8 atoms, 75 k-points): 6 s on 4 vCPUs (AMD EPYC).", "Our DFT code, HSE06 single point with band energies (8 atoms, 75 k-points, bands at 2 k-points): 42 s on 16 vCPUs (AMD EPYC).", "Our DFT code, r²SCAN single point with band energies (8 atoms, 147 k-points, bands at 4 k-points): 6 s on 4 vCPUs (Intel Xeon 6975P-C).", "Our DFT code, r²SCAN DFPT Γ-point phonons, permittivity and Born charges with their ground state (8 atoms, 5×5×5 k-mesh, 9×9×9 k-mesh for the density and further k-points of its own for the field's response): 46 s on 16 vCPUs (AMD EPYC).", "pydefect, finite-size charge corrections, 13 runs: 2 to 3 s each on 4 vCPUs, summing to 29 s.", "Its runs, timed or not, include those on the perfect crystal, and the semilocal search for the defect's structures."]}}